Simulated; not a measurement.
{"step": "BC* → B* + C*", "face": "Rh(211)", "about": "Part of a survey of atoms and small clusters of C, B, Si and P, some with N or O, which a precursor or co-reactant might leave in the thermal atomic layer deposition of Rh on itself. The slab was cut from the crystal at rev-vdW-DF2's lattice (a = 3.811 Å), and is 8.4 Å thick, with its lowest 50% of atoms held. It has (111) terraces three atoms wide, between (100) steps. In rev-vdW-DF2's tests of this slab with Cl, CO and an adatom, a finer k-mesh than the energies' moved an energy of adsorption by up to 0.02 eV (1.3%), a wider cell (where the site was the same) by 0.006 eV (0.4%), and more held layers by 0.03 eV (1.7%), where the percentages are of those energies' mean size. The clean slab has no moment in rev-vdW-DF2, but r²SCAN+rVV10 has a magnetic state that is 2 meV an atom lower, which isn't used.", "method": "Plane-wave PAW DFT in our DFT code. rev-vdW-DF2 made the structures and vibrations, from starts that learned potentials proposed, and r²SCAN+rVV10, optB88-vdW and RPBE are single points on those structures. optB88-vdW is close kin to rev-vdW-DF2, so their agreement shows little, and RPBE has no dispersion, so it binds large fragments too weakly. A star marks what is adsorbed. Each fragment is alone in its cell on a clean face, where a film that grows is crowded and rough. Energies are electronic, with no zero-point energy unless they say so. The slab is Rh72, with its lowest 36 atoms held, in a cell of 1.07 nm² by 22.5 Å, with a dipole correction. Its k-mesh is 2×2 shifted for structures and 3×3 for energies, which are extrapolated from a Gaussian smearing of 0.2 eV. Each energy had a search for lower electronic states. rev-vdW-DF2's also tested for a magnet, and the other methods have spin only where it found one. Wavenumbers are with the slab held still, so by the reduced mass the stretch of a bond to one of its atoms is too low, by up to about half where that atom is much the lighter. Reactants and products are each at their lowest found, and apart, from runs that aren't among those timed here. Atoms count as bonded within 1.22 times the sum of their covalent radii plus 0.1 Å, and hollows of different stacking aren't told apart.", "search": "The learned potential PET-MAD began 18 scans and 40 guesses with the bonds half made, and refined the lowest, which it also tried at 24 other places. Another learned potential climbed from 32 copies of the lowest tops. DFT tried 3 of the lowest paths, and a lower one may exist. Moves between sites and conformers are taken to be faster than the step. One calculator jumped between all these structures, which is the likely cause of any warning on its trajectory's energy.", "known_errors": ["Against 15 barriers of small molecules on Ru, Rh, Ir and NiAl, derived from measurements (three are those of functionals that match molecular beams, one of them RPBE), the mean absolute error was 0.41 eV (46% of the mean size) in rev-vdW-DF2, 0.50 (55%) in r²SCAN+rVV10, 0.35 (39%) in optB88-vdW and 0.16 (18%) in RPBE. On average rev-vdW-DF2 put the 7 from the gas 0.56 eV (77%) too low, the 5 splittings on the surface 0.29 eV (31%) too low and the 3 recombinations 0.28 eV (22%) too high. In rev-vdW-DF2, 29 differences between them of over 0.2 eV (0.87 on average) were 58% off, and 86% had the right sign. So rev-vdW-DF2 missed our pass mark (0.2 eV and 25%, with differences under 50% off and 85% right in sign). RPBE met it. Trends between faces are barely tested. No measured case had a halogen, a precursor or a large ligand, or was on Mo or a silicide.", "No measured case had B, Si, P, a bare cluster or a C–C scission, and the error in an energy of formation grows with each atom.", "A random 162 steps were searched again on PET-MAD alone, about three times as hard and from another seed. In rev-vdW-DF2 its top was over 0.1 eV lower (about 14% of a typical barrier) in 24, and that much higher in 11. Only 10 of the lower ones were converged saddles that lead to the products, and those were at most 0.5 eV lower.", "As a test of the program alone, VASP made r²SCAN+rVV10 single points on the same structures for 1099 steps of smaller fragments without spin. Its barriers differed from our DFT code's by a mean 0.004 eV (0.6% of their mean size), and by at most 0.03."], "outcome": "The top is a saddle that was converged on DFT's forces, with a negative curvature along its mode. DFT relaxations from its two sides gave the structures before and after it. Those could stop at 0.05 eV/Å, so either may be a shelf and no true minimum.", "top_above_the_reactants_eV": {"rev-vdW-DF2": 0.53, "r²SCAN+rVV10": 0.57, "optB88-vdW": 0.56, "RPBE": 0.46, "range": "0.11 eV, 21% of their mean size (0.04 eV without RPBE)"}, "reaction_energy_eV": {"rev-vdW-DF2": -0.77, "r²SCAN+rVV10": -0.92, "optB88-vdW": -0.66, "RPBE": -0.75, "range": "0.26 eV, 34% of their mean size (0.26 eV without RPBE)", "signs": "agree"}, "rates": {"about": "By transition-state theory, at kT/h over the highest in free energy of the top and the two sides, with no tunnelling, diffusion or count of equivalent paths. Where two fragments meet, a constant is per site, and is to be multiplied by both coverages. The adsorbate's atoms vibrate harmonically on a rigid slab, with imaginary modes and those under 50 cm⁻¹ raised to that, which understates the entropy of what is loosely bound.", "°C": [200, 300, 400], "forward": {"rev-vdW-DF2_zero_point_change_to_the_top_eV": -0.05, "rev-vdW-DF2_prefactor_over_the_top_at_300_°C_per_s": "5.9e+12", "log10_rate_constant_per_s": {"rev-vdW-DF2": [7.6, 8.6, 9.2], "r²SCAN+rVV10": [7.2, 8.2, 8.9], "optB88-vdW": [7.3, 8.3, 9.0], "RPBE": [8.3, 9.1, 9.7], "range": [1.1, 0.9, 0.8], "range_without_RPBE": [0.4, 0.4, 0.3]}}, "backward": {"rev-vdW-DF2_zero_point_change_to_the_top_eV": -0.03, "rev-vdW-DF2_prefactor_over_the_top_at_300_°C_per_s": "7.2e+12", "log10_rate_constant_per_s": {"rev-vdW-DF2": [-0.7, 1.7, 3.4], "r²SCAN+rVV10": [-2.7, 0.1, 2.0], "optB88-vdW": [0.2, 2.5, 4.0], "RPBE": [0.3, 2.5, 4.1], "range": [3.0, 2.4, 2.1], "range_without_RPBE": [2.9, 2.4, 2.0]}}}, "in_rev-vdW-DF2": {"apart": {"BC*": "B to 4 Rh; C to 3 Rh", "B*": "B to 5 Rh", "C*": "C to 5 Rh"}, "along_the_path": {"before": {"eV_against_the_top_on_the_structures_mesh": -0.2, "parting_B1–C2_Å": 1.61, "bonded": "B to 4 Rh; C to 3 Rh"}, "top": {"eV_against_the_top_on_the_structures_mesh": 0.0, "parting_B1–C2_Å": 2.04, "bonded": "B to 4 Rh; C to 3 Rh"}, "after": {"eV_against_the_top_on_the_structures_mesh": -0.35, "parting_B1–C2_Å": 2.86, "bonded": "B to 5 Rh; C to 3 Rh"}}, "at_the_top": {"bonds_to_the_slab_Å": {"B1–Rh(s)": [2.09, 2.1, 2.1, 2.16], "C2–Rh(s)": [1.9, 1.97, 1.97]}, "own_bonds_Å": {"B1–C2": 2.04}, "bader_charge_e": -0.2, "bader_charges_e": {"B1": 0.28, "C2": -0.48}, "work_function_eV": {"clean": 5.15, "with_it": 5.25}, "d_band_centre_of_the_bonded_atoms_when_clean_eV": -1.78, "largest_move_of_a_slab_atom_Å": 0.16, "wavenumbers_cm-1": "239i 381 437 463 492 545", "structure_Å": "B1 0.00 0.00 0.06; C2 1.96 0.55 0.16; Rh(s) -0.75 1.37 -1.35; Rh(s) 1.38 -0.42 -1.45; Rh(s) -0.04 -2.10 0.07; Rh(s) -2.12 -0.38 0.07; Rh(s) 1.67 2.27 -0.60; Rh(s) 3.78 0.45 -0.57"}}, "run_times": ["a search for a fragment's poses with the learned potential PET-MAD (74 atoms): 309 s on 16 vCPUs (Intel Xeon).", "a search for a step's saddles with the learned potential PET-MAD (74 atoms): 1,144 s on 16 vCPUs (Intel Xeon).", "rev-vdW-DF2 search for a saddle and its ends in our DFT code, with the learned potential PET-MAD choosing the steps, 2 runs (74 atoms): 331 to 1,505 s each on 16 vCPUs (AMD EPYC, Intel Xeon).", "rev-vdW-DF2 relaxation of a slab in our DFT code (72 atoms): 34 s on 16 vCPUs (AMD EPYC).", "rev-vdW-DF2 single point on a slab in our DFT code, with a search for lower electronic states, 3 runs (72 to 74 atoms): 15 to 303 s each on 16 vCPUs (AMD EPYC).", "r²SCAN+rVV10 single point on a slab in our DFT code, with a search for lower electronic states, 2 runs (72 to 74 atoms): 139 to 184 s each on 16 vCPUs (AMD EPYC).", "optB88-vdW single point on a slab in our DFT code, with a search for lower electronic states, 2 runs (72 to 74 atoms): 33 to 44 s each on 16 vCPUs (AMD EPYC).", "RPBE single point on a slab in our DFT code, with a search for lower electronic states, 2 runs (72 to 74 atoms): 38 to 61 s each on 16 vCPUs (AMD EPYC, Intel Xeon).", "searches for saddles and their ends with a learned potential, and not DFT (74 atoms): 23 s on one shared H100.", "rev-vdW-DF2 force constants of an adsorbate by finite differences in our DFT code (74 atoms): 390 s on 16 vCPUs (Intel Xeon)."]}